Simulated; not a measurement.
{"formula": "BaPdSi", "space_group": "P2_13", "property": "Seebeck coefficient against doping and temperature", "of": {"carriers": "holes"}, "method": {"name": "Boltzmann equation at a constant relaxation time, on HSE06's bands with spin–orbit coupling, as our own script fitted them to its levels and r²SCAN's", "program": "The DFT code and BoltzTraP2 26.3.1", "known_error": "In our tests on five undoped semimetals at 300 K, it had the wrong sign in two, and missed the measured coefficients by 8 to 79 μV/K, while it gave another, Fe₂VAl, a false gap of about 1 eV. In later tests with the DFT code on ScAs and WSi₂, whose bands overlap by over 1 eV, it had the right signs, and missed their small coefficients by up to 7 μV/K. Our only test on a doped crystal whose bands overlap by over 0.1 eV in r²SCAN was Cu₃SbSe₄, which is really a semiconductor, and there it missed measured coefficients by up to 370 μV/K."}, "notes": ["BoltzTraP2 interpolated the bands from 571 k-points that symmetry leaves distinct, and misses further points near the edges by about 3 meV.", "Each mass is that of one parabolic band with as many holes and the same conductivity or Seebeck coefficient. Those are of the holes alone, and count the undoped crystal's own among them.", "While one sign of carrier conducts, the coefficient depends on how the relaxation time changes with energy, and not on its length. The second set of values has scattering in proportion to the density of states, which in doped crystals missed measurements by more, nearly always falling short, and sometimes had the wrong sign. Among undoped semimetals it had the measured sign in CoSi, NbP, NbAs, TaAs and ScAs, but on r²SCAN's bands not in Fe₂VAl.", "Doping only moves the Fermi level in the static crystal's bands, which is crude at 10²¹ per cm³. Phonon drag and polarons are left out, and whether the crystal can be so doped or so heated isn't calculated."], "caution": "Some of these results are doubtful; see the notes after them.", "values": {"net_doping_per_cm3": [1e+18, 1e+19, 1e+20, 1e+21], "seebeck_coefficient_microvolt_per_K": {"300 K": [8, 8, 8, 9], "600 K": [16, 16, 16, 17], "900 K": [22, 22, 23, 26]}, "seebeck_coefficient_with_scattering_by_density_of_states_microvolt_per_K": {"300 K": [-4, -4, -4, -7], "600 K": [-8, -8, -9, -14], "900 K": [-12, -12, -13, -19]}, "conductivity_over_relaxation_time_1e18_per_ohm_m_s": {"300 K": [120, 120, 120, 140], "600 K": [120, 120, 120, 140], "900 K": [120, 120, 120, 130]}, "undoped_seebeck_coefficient_microvolt_per_K": {"300 K": 8, "600 K": 16, "900 K": 22}, "undoped_seebeck_coefficient_with_scattering_by_density_of_states_microvolt_per_K": {"300 K": -4, "600 K": -8, "900 K": -12}, "undoped_conductivity_over_relaxation_time_1e18_per_ohm_m_s": {"300 K": 120, "600 K": 120, "900 K": 120}, "undoped_carriers_of_each_sign_per_cm3": {"300 K": 9.6e+20, "600 K": 9.9e+20, "900 K": 1e+21}, "fermi_level_below_the_valence_band_top_eV": {"300 K": [0.45, 0.46, 0.47, 0.57], "600 K": [0.45, 0.45, 0.46, 0.57], "900 K": [0.44, 0.44, 0.45, 0.55]}, "conductivity_mass_in_electron_masses": {"300 K": [0.38, 0.38, 0.39, 0.45], "600 K": [0.39, 0.39, 0.4, 0.46], "900 K": [0.41, 0.41, 0.42, 0.48]}, "seebeck_mass_in_electron_masses": {"300 K": [0.8, 0.8, 0.82, 0.92], "600 K": [0.81, 0.81, 0.82, 0.94], "900 K": [0.84, 0.84, 0.85, 0.96]}, "highest_power_factor_over_relaxation_time_1e10_W_per_m_K2_s": {"300 K": 1.0, "600 K": 4.1, "900 K": 8.8}, "doping_at_that_power_factor_per_cm3": {"300 K": 7e+20, "600 K": 1e+21, "900 K": 1e+21}, "seebeck_coefficient_at_that_power_factor_microvolt_per_K": {"300 K": 9, "600 K": 17, "900 K": 26}, "overlap_of_these_bands_eV": 0.83}, "structure": {"cell": {"a": 6.702}, "sites": [["Ba", "4a", 0.1132, 0.1132, 0.1132], ["Pd", "4a", 0.845, 0.845, 0.845], ["Si", "4a", 0.4047, 0.4047, 0.4047]], "relaxed_in": "r²SCAN", "starting_structure": "a calculated one from the Materials Project"}, "ground_state": {"method": "r²SCAN", "program": "dft", "energy_above_hull_meV_per_atom": 0, "magnetic_order": "none"}, "notes_on_the_results": {"notes": ["The bands are r²SCAN's, corrected by a fit to HSE06's own levels at 46 k-points. Near the edges the fit misses a point that is left out of it by about 19 meV, on average.", "The bands have an overlap of 0.83 eV, against an overlap of 0.69 eV in r²SCAN with spin–orbit coupling. A narrow gap or an overlap can change much with the method, and these results with it.", "Within 0.3 eV of their top, the valence bands have maxima at a point near k = (0.43, 0.43, 0.43) (8 valleys, with one spin) and at R (one valley, shared by 2 bands, 0.10 eV lower). Here k is in the reciprocal axes of the conventional cell. Valleys with a barrier of under 15 meV between them count as one. Where the coupling parts the spins, a valley that is named for a point may lie beside it.", "If the real crystal has a gap, even HSE06 may leave it too narrow or closed, since the structure was relaxed without one, which can move the bonds that set it.", "The undoped crystal's own electrons and holes change the coefficient by 10 μV/K or more up to 10²¹ per cm³ at 300 K, up to 10²¹ at 600 K and up to 10²¹ at 900 K, and the second set's often at heavier doping and lower temperature too. Those values hang on the overlap, and on giving electrons and holes the same relaxation time.", "The undoped values hang on the overlap, and the coefficient above all on the assumption that electrons and holes have the same relaxation time. At 300, 600 and 900 K the two sets disagree even in its sign, so the bands alone don't settle it.", "The highest power factor is sought among the dopings of 10¹⁷ to 10²¹ per cm³ that give the coefficient the carriers' own sign, and leave the Fermi level within 0.5 eV of the overlap. At 600 and 900 K it is still rising at one of those limits. At 300, 600 and 900 K its coefficient is under 100 μV/K in size, so the carriers' own conduction of heat would leave a poor thermoelectric.", "The remaining notes are on the crystal's structure and ground state.", "Learned potentials relaxed some other structures of this formula and put them higher, and DFT didn't calculate them, so one may still be lower."]}, "run_times": {"this_property": ["r²SCAN+SOC single point with band energies, 11 runs (12 atoms, 250 k-points): from 20 s (bands at 4 k-points) to 87 s (bands at 84 k-points) on 16 vCPUs (AMD EPYC), summing to 11 min.", "Gaussian-process model of a hybrid's correction to the bands, 4 runs: 2 to 5 s each on 4 vCPUs (AMD EPYC), summing to 13 s.", "HSE06+SOC single point with band energies, 4 runs (12 atoms, 3×3×3 k-mesh, light settings): from 8.2 min (bands at 9 k-points) to 11 min (bands at 12 k-points) on 32 vCPUs (AMD EPYC), summing to 38 min.", "BoltzTraP2, band interpolation and Boltzmann transport (12 atoms, 24 bands, 571 irreducible k-points): 12 s on 4 vCPUs (AMD EPYC).", "BoltzTraP2, band interpolation and search for valleys (12 atoms, 24 bands, 571 irreducible k-points): 9 s on 4 vCPUs (AMD EPYC).", "Together these used 23 vCPU-hours."]}}